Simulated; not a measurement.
{"film": "amorphous In–Ga–Zn oxide (In:Ga:Zn = 5:1:6)", "defect": "one N in place of an O", "series": "N atoms in place of O in amorphous In–Ga–Zn oxide (In:Ga:Zn = 5:1:6), from site to site", "method": "Plane-wave PAW DFT in our DFT code, at the one k-point (¼, ¼, ¼) and at the film's own fixed lattice. r²SCAN found the structures, with the middle of a smooth cutoff at 330 eV in the searches and then at 540 eV. HSE06, DD-PBE0 and HISS are single points at those structures, at 510 eV. DD-PBE0 has 1/ε∞ = 0.256 of exact exchange, by the film's calculated ε∞, and HISS is a double range-separated hybrid. An even number of electrons was relaxed without spin, and then tested for a lower magnetic state in r²SCAN, but not in the hybrids. \"HSE06, relaxed\" is no single point, but has each structure converged again in HSE06. At each charge DFT relaxed starting structures about the site. Where a first round of those gave a form of the wanted sort, with an even number of electrons, a learned potential proposed more. The lowest form of that sort was taken, which needn't be the lowest in the cell. Where hops were searched, it then settled, step by step, into any lower minimum that it reaches with its charge kept, either over less than 0.2 eV or, if that minimum is no hop away, by a way no higher than its lowest hop. The film wasn't annealed about it. At −1 it's the ion N³⁻ at the chosen O's site, or within 2.5 Å of it. At 0 that N has one hole, and at +1 it's bonded to a neighbouring O, wherever the two then lie. A lone N with two holes, or one that is bonded to several O, wasn't searched. A single hole counts as trapped if two atoms have at least 0.45 of its spin in r²SCAN, by Hirshfeld's moments. r²SCAN tends to spread a hole, and to distort the film too little about it. It may find none where a hybrid would, and the hybrids' single points may bind one too weakly. That, or a missed form, would make the correlation energy U too low. A formation energy has the Fermi level at the same method's conduction edge, counts N from ½N₂ and O from ½O₂ at rest, and has Kumagai and Oba's correction for a charge's images. A level (q/q′) is the Fermi level at which those charges' lowest forms tie. Unless they say otherwise, levels are counted from the same method's conduction edge in the perfect cell, with its atoms at rest, so a positive one is in the band. The valence edge is that cell's highest filled level, and a level under it means that the holes would rather be in the band. Two charges' forms may lie at different places, and what is calculated from both then includes the energy of that move. The edges are from a 2×2×2 mesh through Γ. Electrons that spread over more than a quarter of the atoms are the band's, and give no value. Atoms' charges and spins, lengths and harmonic wavenumbers are r²SCAN's, the last with all but the defect's own atoms held. A free energy adds the ideal gases, those atoms' modes and an O₂'s spin states, less the chosen O's three modes for each O of the film that those atoms include or replace, and no other change in the film's vibrations or edges. To see whether the glass itself had relaxed, each of r²SCAN's forms was undone and relaxed, which can miss a gain. A form one hop away wasn't, and may include one. It's the end of a hop that was recorded, and others may end lower. In, Ga and Zn count as bonded to O, F or N within 2.65, 2.35 and 2.5 Å, and to Cl within 0.35 more. Two anions are bonded within 2.1 Å, or 2.3 with Cl. A metal's count of O leaves out an added O₂. Its bond to O is broken or made if it passes that length by 0.15 Å on both sides. Coordinates are in Å from the middle of the defect's anions, or from the O that has most of a lone hole, as are a form's distances to the chosen site and to other forms. The film's change leaves out any atom that is added or taken out, with its bonds.", "film's_making": "The film is modelled by 7 cubic, periodic and stoichiometric cells of 162 atoms, with no surface and no hydrogen of their own. A learned potential cooled each from a melt, at 10 K/ps from 1,900 to 700 K, at no pressure. 1 more of this film's cells was dropped for beginning to crystallise. r²SCAN relaxed the cells to zero pressure, though a cube keeps a shear stress of about 1 GPa, and aged them: it put a vacancy (neutral, and +2) or a proton at each O, or a hydride beside each metal atom, relaxed, undid that and relaxed again, and kept any form that was over 0.04 eV lower with no O–O or metal–metal bond. A wider search can still find lower ones. A sputtered or ALD film isn't made so, and its structure may differ.", "known_errors": "At 30 sites of ten such defects in three compositions, r²SCAN's search was repeated with up to twice the starts and other random shakes. Of their 55 forms, 51 kept their energy within 0.05 eV. The other four differed by 0.3 to 0.5 eV (20 to 35% of r²SCAN's mean gap), two each way, so a search can miss a lower form. In cells four times as large, relaxed again in r²SCAN at the lower cutoff and with no new search, 55 formation energies moved by 0.13 eV, and 39 levels by 0.12 (root mean squares; both about 9% of that gap). Those of charged added O, of two holes and of two trapped electrons moved by up to 0.5. At the same structures, 16 r²SCAN levels differed in VASP by 0.04 eV, and 47 formation energies by 0.08 (root mean squares; 3 and 6% of that gap). From each method's conduction edge, 27 two-electron levels of added O, and of N, F or Cl in an O's place, lay on average 0.60 eV higher in r²SCAN than in the RPA with G₀W₀'s edge, and 0.42 higher in HSE06 (20 and 14% of G₀W₀'s gap). DD-PBE0's and HISS's differed from the RPA's by 2 and 4% of it (root mean squares).", "lab_check": "No energy or level of this defect in an amorphous film was compared with a measurement, so those and their trends with composition are unchecked. In crystals, the enthalpies of making Zn₃N₂, GaN and InN from their metals' oxides and N₂, with O₂ given off, were compared with measured ones, at 298 K and with r²SCAN's harmonic modes. HSE06's were 8% too low (0.39 eV for each N; a root mean square), which misses our bar of 0.2 eV, DD-PBE0's 8%, r²SCAN's 6% and HISS's 3%. HSE06's changes between metals were off by 22% of the measured changes, within our bar of 50%. In crystalline ZnO, the (0/−1) level's depth under the conduction edge was compared with a measured optical threshold. HSE06's was 45% too shallow (0.95 eV), which misses our bar of 0.3 eV, r²SCAN's 72%, DD-PBE0's 30% and HISS's 27%, though a threshold can overstate a level's depth. There HSE06 puts most of the neutral form's hole on N, as is observed. The level's change between oxides is unchecked. HSE06's gap of amorphous InGaZnO₄ is 21% under measured ones, and DD-PBE0's and HISS's are 8 to 9% over.", "cell": {"atoms": "In30 Ga6 Zn36 O90", "side_Å": 12.75, "film's_density_g/cm³": 6.14}, "site": "cell 4, site 151 (In2Ga), an O that was chosen at random, apart from its cell's others", "that_O_in_the_perfect_film": {"its_metals_(and_how_many_O_each_has)": "Ga at 1.84 Å (4 O), In at 2.06 Å (4 O), In at 2.16 Å (6 O)", "Bader_charge_e": -1.31, "electron's_potential_energy_over_the_mean_at_O_eV": -0.32, "atoms_within_3.5_Å_of_it_xyz": "O 0.00 0.00 0.00; Ga 1.58 -0.49 -0.79; In -0.17 -0.81 1.88; In -0.30 1.76 -1.22; O 2.05 1.35 -1.03; O 1.06 -1.47 -2.23; O -0.18 1.03 2.90; O -2.27 0.81 -1.93; O -1.33 2.85 0.16; O 2.96 -1.14 0.17; O -0.03 -3.22 0.57; Zn -0.60 2.61 1.90; O -2.04 -1.62 2.09; Zn 0.02 -3.11 -1.42"}, "cell's_gap_eV": {"r²SCAN": 1.13, "HSE06": 2.22, "DD-PBE0": 2.97, "HISS": 3.11, "HSE06, relaxed": 2.28}, "calculated_static_permittivity_in_the_correction": 13.6, "charges": [{"charge": "+1", "starting_structures": "33", "it_is": "N bonded to an O", "bonds": ["O–N at 1.518 Å"], "its_anions": [{"atom": "O", "its_metals_(and_how_many_O_each_has)": "Zn at 1.99 Å (4 O), In at 2.35 Å (5 O)", "Bader_charge_e": -0.88}, {"atom": "N", "its_metals_(and_how_many_O_each_has)": "Ga at 1.94 Å (3 O), In at 2.11 Å (3 O), In at 2.24 Å (5 O)", "Bader_charge_e": -0.91}], "from_the_chosen_site_Å": 1.27, "film's_change": {"furthest_move": "O by 1.99 Å", "move_over_0.5_Å": "1 O and 1 In", "bonds_broken": "2 In–O and 1 Zn–O", "bonds_made": "1 In–O"}, "atoms_within_3.5_Å_xyz": "O 0.35 0.48 0.47; N -0.35 -0.48 -0.47; Ga 1.06 -1.23 -1.57; Zn -0.85 2.02 0.84; In -0.70 -2.09 0.85; In -0.85 0.98 -2.09; O 1.59 0.53 -1.98; In 2.53 1.11 -0.15; O -1.91 2.10 -0.75; O 2.39 -1.95 -0.57; O 0.81 -2.20 2.19; O 2.66 1.19 1.92", "its_own_atoms'_wavenumbers_cm⁻¹": [775, 659, 541, 417, 286, 268], "formation_energy_eV": {"r²SCAN": 5.6, "HSE06": 5.75, "DD-PBE0": 6.09, "HISS": 6.41, "HSE06, relaxed": 5.75}, "of_which_the_images'_correction_in_r²SCAN_eV": 0.08, "to_add_for_a_free_energy_eV": {"against": "1 bar of N₂ and 0.2 bar of O₂"}}, {"charge": "0", "starting_structures": "7, of which 1 shared their charge with a band, or had no bond to hold it and 5 trapped their charge on other atoms", "its_anions": [{"atom": "N", "its_metals_(and_how_many_O_each_has)": "Ga at 1.89 Å (3 O), In at 2.10 Å (3 O), In at 2.19 Å (5 O)", "Bader_charge_e": -1.15, "spin": 0.79}], "atoms_with_at_least_0.1_of_the_hole's_spin": [{"atom": "N", "its_metals_(and_how_many_O_each_has)": "Ga at 1.89 Å (3 O), In at 2.10 Å (3 O), In at 2.19 Å (5 O)", "Bader_charge_e": -1.15, "spin": 0.79, "is_the_defect's_own_atom": true}], "from_the_chosen_site_Å": 0.08, "film's_change": {"furthest_move": "In by 0.09 Å"}, "atoms_within_3.5_Å_xyz": "N 0.00 0.00 0.00; Ga 1.61 -0.56 -0.82; In -0.18 -0.90 1.89; In -0.30 1.76 -1.28; O 2.11 1.28 -1.05; O 1.07 -1.54 -2.26; O -0.17 0.96 2.89; O -2.27 0.74 -1.97; O -1.32 2.82 0.14; Zn -0.59 2.52 1.86; O 2.99 -1.23 0.14; O -0.03 -3.32 0.55; O -2.04 -1.73 2.09", "formation_energy_eV": {"r²SCAN": 4.59, "HSE06": 4.64, "DD-PBE0": 4.65, "HISS": 4.7, "HSE06, relaxed": 4.64}}, {"charge": "−1", "starting_structures": "34", "it_is": "a nitride ion", "its_anions": [{"atom": "N", "its_metals_(and_how_many_O_each_has)": "Ga at 1.87 Å (3 O), Zn at 1.99 Å (3 O), In at 2.08 Å (3 O), In at 2.19 Å (5 O)", "Bader_charge_e": -1.58}], "from_the_chosen_site_Å": 0.32, "film's_change": {"furthest_move": "Zn by 1.45 Å", "move_over_0.5_Å": "1 Zn", "bonds_broken": "2 Zn–O", "bonds_made": "1 Zn–O"}, "atoms_within_3.5_Å_xyz": "N 0.00 0.00 0.00; Ga 1.71 -0.42 -0.65; Zn -1.57 -0.78 -0.95; In 0.06 -0.62 1.99; In -0.03 1.93 -1.04; O 2.29 1.43 -0.85; O 1.36 -1.46 -2.12; O -2.07 1.04 -1.76; O -1.10 3.04 0.32; O -1.78 -1.57 2.23; O 0.06 1.18 3.05; O 3.15 -1.02 0.31; O -1.64 -2.69 -1.14; Zn 0.29 -3.10 -1.27; O 0.27 -3.29 0.71; O 0.51 1.63 -3.00; Zn -0.37 2.76 2.05", "its_own_atoms'_wavenumbers_cm⁻¹": [667, 615, 452], "formation_energy_eV": {"r²SCAN": 4.23, "HSE06": 3.95, "DD-PBE0": 3.64, "HISS": 3.7, "HSE06, relaxed": 3.92}, "of_which_the_images'_correction_in_r²SCAN_eV": 0.11, "to_add_for_a_free_energy_eV": {"against": "1 bar of N₂ and 0.2 bar of O₂", "100 °C": -0.04}}], "between_the_charges'_forms_in_r²SCAN_Å": {"+1 and 0": 1.2, "+1 and −1": 1.5, "0 and −1": 0.3}, "levels_from_the_conduction_edge_eV": {"(+1/−1)": {"r²SCAN": -0.69, "HSE06": -0.9, "DD-PBE0": -1.23, "HISS": -1.36, "HSE06, relaxed": -0.91}, "(+1/0)": {"r²SCAN": -1.01, "HSE06": -1.11, "DD-PBE0": -1.45, "HISS": -1.71, "HSE06, relaxed": -1.11}, "(0/−1)": {"r²SCAN": -0.37, "HSE06": -0.69, "DD-PBE0": -1.01, "HISS": -1.0, "HSE06, relaxed": -0.72}}, "those_levels_over_the_valence_edge_eV": {"(+1/−1)": {"r²SCAN": 0.44, "HSE06": 1.32, "DD-PBE0": 1.74, "HISS": 1.76, "HSE06, relaxed": 1.37}, "(+1/0)": {"r²SCAN": 0.12, "HSE06": 1.11, "DD-PBE0": 1.52, "HISS": 1.4, "HSE06, relaxed": 1.17}, "(0/−1)": {"r²SCAN": 0.76, "HSE06": 1.53, "DD-PBE0": 1.96, "HISS": 2.11, "HSE06, relaxed": 1.56}}, "correlation_energy_U,_the_second_electron's_level_less_the_first's_eV": {"r²SCAN": 0.64, "HSE06": 0.42, "DD-PBE0": 0.44, "HISS": 0.71, "HSE06, relaxed": 0.38}, "stablest_of_these_charges_at_the_conduction_edge,_before_any_hop": {"r²SCAN": "−1", "HSE06": "−1", "DD-PBE0": "−1", "HISS": "−1", "HSE06, relaxed": "−1"}, "those_methods_agree_on_it": true, "formation_energy_of_this_site's_bare_vacancy,_before_any_settling_elsewhere,_by_charge_eV": {"+2": {"r²SCAN": 3.01, "HSE06": 3.33, "DD-PBE0": 4.01, "HISS": 4.53, "HSE06, relaxed": 3.39}, "0": {"r²SCAN": 2.8, "HSE06": 2.61, "DD-PBE0": 2.63, "HISS": 3.06, "HSE06, relaxed": 2.61}}, "energy_of_filling_it_from_½N₂,_with_electrons_at_the_conduction_edge_eV": {"from charge 0 to −1": {"r²SCAN": 1.43, "HSE06": 1.34, "DD-PBE0": 1.0, "HISS": 0.64, "HSE06, relaxed": 1.31}, "from charge +2 to −1": {"r²SCAN": 1.22, "HSE06": 0.62, "DD-PBE0": -0.37, "HISS": -0.83, "HSE06, relaxed": 0.53}}, "repeats": [{"method": "Exact exchange with RPA correlation in our DFT code, on r²SCAN's orbitals, with a screening cutoff of 200 eV and at the same k-point and structures. The program warns of so coarse a mesh, but in one InGaZnO₄ cell a 2×2×2 one moved a level and two barriers of vacancies or H by under 0.01 eV (about 1% of a barrier). The gap and the edge are G₀W₀'s, on r²SCAN, with a 2×2×2 mesh and a screening cutoff of 100 eV, and the images' correction is r²SCAN's.", "cell's_gap_eV": 2.54, "level_(+1/−1)_from_the_conduction_edge_eV": -1.25}], "note_on_the_runs": "A run of rough relaxations has up to four, with the time of all and the steps of the longest.", "run_times": ["rough r²SCAN relaxations of a search, in our DFT code, 29 runs (162 atoms): 64 to 1,151 s each on 4 vCPUs (AMD EPYC, Intel Xeon).", "relaxations with a learned potential, and not DFT, 2 runs (162 atoms): 6 s each on one shared H100.", "r²SCAN relaxation and single point, in our DFT code, 3 runs (162 atoms): 157 to 637 s each on 8 vCPUs (AMD EPYC, Intel Xeon).", "single points in HSE06, DD-PBE0, HISS, with the search for lower states, in our DFT code, 3 runs (162 atoms): 41 to 144 s each on one H100.", "HSE06 relaxation and single point, in our DFT code, 3 runs (162 atoms): 24 to 44 s each on one H100.", "r²SCAN force constants by finite differences, in our DFT code, 3 runs (162 atoms): 152 to 402 s each on 8 vCPUs (AMD EPYC, Intel Xeon).", "the molecule N₂ in each method, with its modes, in our DFT code (2 atoms): 102 s on 8 vCPUs (AMD EPYC).", "the molecule O₂ in each method, in our DFT code (2 atoms): 66 s on one H200.", "single point with r²SCAN, then GW, in our DFT code (162 atoms): 35 s on one H200.", "single point with r²SCAN, then the RPA, in our DFT code, 2 runs (162 atoms): 87 to 109 s each on one H100.", "rough r²SCAN relaxations of a search, in our DFT code (162 atoms): 12 s on one H200.", "r²SCAN relaxation and single point, in our DFT code (162 atoms): 12 s on one H200.", "single points in HSE06, DD-PBE0, HISS, with the search for lower states, in our DFT code (162 atoms): 39 s on one H200.", "HSE06 relaxation and single point, in our DFT code (162 atoms): 19 s on one H200.", "single points in r²SCAN, HSE06, DD-PBE0, HISS, with the search for lower states, in our DFT code (162 atoms): 144 s on one H200.", "single points in HSE06, with the search for lower states, in our DFT code (162 atoms): 42 s on one H200."]}